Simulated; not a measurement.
{"formula": "BaSbF6", "space_group": "C2/m", "property": "surface energy and band edges", "of": {"face": "(0 0 1)", "termination": "half a plane of Ba, with F at 1.31 Å beneath it as cut"}, "method": {"name": "r²SCAN on a slab", "program": "dft"}, "notes": ["The cut leaves half of one plane on each side, and a face that ends in a whole plane can have very different values.", "The cut breaks 8.1 Ba–F (2.60 Å) bonds per nm², for the two new faces together.", "The slab is bare and stoichiometric. A learned potential (PET-OMat) chose its cut and starting positions, from which r²SCAN relaxed it, with its middle held.", "The values leave out spin–orbit coupling.", "The remaining notes are on the crystal's structure and ground state.", "r²SCAN can choose the wrong magnetic order, or give one to a crystal that really has none."], "caution": "Some of these results are doubtful; see the notes after them.", "structure": {"cell": {"a": 11.282, "b": 6.553, "c": 6.517, "beta": 125.19}, "sites": [["Ba", "2a", 0, 0, 0], ["Sb", "2d", 0, 0.5, 0.5], ["F", "4i", 0.2805, 0, 0.2466], ["F", "8j", 0.0171, 0.2802, 0.2975]], "relaxed_in": "r²SCAN", "starting_structure": "a calculated one from the Alexandria database", "slab": {"atoms": 64, "thickness_A": 21.3, "surface_cell": {"a": 6.52, "b": 11.33, "gamma": 90.3}}}, "values": {"surface_energy_J_per_m2": null, "ionisation_energy_eV": null, "electron_affinity_eV": null}, "ground_state": {"method": "r²SCAN", "program": "dft", "energy_above_hull_meV_per_atom": 193, "magnetic_order": "antiferromagnetic"}, "notes_on_the_results": {"notes": ["More than 3.5 Å below the face, neighbouring atoms move 1.2 Å against each other as the slab relaxes, so it may no longer be a piece of this crystal. The relaxed slab lies lower in energy than the crystal. So its figures are unreliable, and none is given as a value.", "The remaining notes are on the crystal's structure and ground state.", "Where a spin is spread over several atoms, as here, the gap in r²SCAN was typically about half of HSE06's in our tests.", "By the formula's charges, its Sb has a partly filled s shell, so in the real crystal those ions may split into two valences, and have no moments. In our tests the lowest forms of BaBiO₃, SrBiO₃ and BiO₂ had two Bi sites and no moments."], "on_the_method": {"known_error": "None applies, since it gives no value."}}, "run_times": {"this_property": ["The learned potential PET-OMat, first guess at the structure, which DFT may not use (16 atoms): 9 s on 4 vCPUs (AMD EPYC).", "The learned potential PET-OMat, screening and relaxations of candidate slabs, 2 runs (at most 96 atoms): 83 s (1 face) and 16 min (12 faces) on 16 vCPUs (AMD EPYC).", "r²SCAN single point, 10 runs: from 11 s (16 atoms, 100 k-points) to 9.8 min (32 atoms, 81 k-points, spin-polarised, cell with vacuum) on 16 vCPUs, summing to 20 min.", "r²SCAN single point, 2 runs (16 atoms, cell with vacuum): 14 s (9 k-points) and 48 s (25 k-points) on 4 vCPUs (Intel Xeon).", "r²SCAN relaxation in a fixed cell, 6 runs (spin-polarised, cell with vacuum): from 29 s (16 atoms, 16 k-points, 9 steps) to 11 min (64 atoms, 8 k-points, 16 steps) on 16 vCPUs, summing to 21 min.", "r²SCAN single point with band energies, 3 runs (spin-polarised): from 17 s (16 atoms, 63 k-points, bands at 1 k-point) to 4.7 min (64 atoms, 15 k-points, bands at 17 k-points, cell with vacuum) on 16 vCPUs (Intel Xeon), summing to 6.3 min.", "r²SCAN single point with band energies (16 atoms, 24 k-points, bands at 1 k-point, spin-polarised): 18 s on 4 vCPUs (Intel Xeon).", "HSE06 single point with band energies (16 atoms, 24 k-points, bands at 7 k-points, spin-polarised): 94 s on 16 vCPUs (Intel Xeon).", "HSE06 single point (16 atoms, 9 k-points, cell with vacuum): 35 s on 16 vCPUs (AMD EPYC).", "Together these used 18 vCPU-hours.", "These runs were for 2 cuts of its faces together."]}}